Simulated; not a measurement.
{"formula": "Y5Ni2Ga", "space_group": "I4/mcm", "property": "electric field gradients and quadrupole couplings", "method": {"name": "r²SCAN", "program": "our DFT code", "known_error": "These runs use our DFT code's usual PAW data, as the ground state did."}, "notes": ["The gradients are for atoms at rest. Vzz is the tensor's principal value of largest size. A coupling is the size of eQVzz/h, for the isotope's tabulated quadrupole moment Q (Stone, IAEA, INDC(NDS)-0833, 2021). A site's number counts its element's sites in the structure's order.", "The gradients are those of the magnetic state, whose order, uneven filling of the orbitals or slight distortion can give a site a gradient or an asymmetry that the structure's symmetry forbids. Where it makes a site's atoms differ, the largest is given. An NQR line leaves out the hyperfine field of that order, which would split it."], "caution": "Some of these results are doubtful; see the notes after them.", "structure": {"cell": {"a": 7.609, "c": 13.082}, "sites": [["Y", "4c", 0, 0, 0], ["Y", "16l", 0.1625, 0.6625, 0.1392], ["Ni", "8h", 0.3764, 0.8764, 0], ["Ga", "4a", 0, 0, 0.25]], "relaxed_in": "r²SCAN", "starting_structure": "a calculated one from the Alexandria database"}, "values": {"sites": {"Y1": {"Vzz_1e21_V_per_m2": -0.3, "asymmetry": 0.0}, "Y2": {"Vzz_1e21_V_per_m2": 1.83, "asymmetry": 0.2}, "Ni": {"Vzz_1e21_V_per_m2": -4.14, "asymmetry": 0.09, "isotope": "61Ni", "quadrupole_coupling_size_MHz": 16.2, "highest_NQR_line_MHz": 8.13}, "Ga": {"Vzz_1e21_V_per_m2": -2.64, "asymmetry": 0.0, "Vzz_axis": "along c (towards a neighbouring Y)", "isotope": "69Ga", "quadrupole_coupling_size_MHz": 10.9, "highest_NQR_line_MHz": 5.46}}}, "ground_state": {"method": "r²SCAN", "program": "our DFT code", "energy_above_hull_meV_per_atom": 25, "magnetic_order": "ferromagnetic", "kind_of_order_is_decided_in_this_method": false}, "notes_on_the_results": {"notes": ["By Löwdin's projections in our DFT code, Ga's p orbital along the axis of Vzz holds 0.98 electrons, and the two across it 0.93 each on average. These counts move charge from anions to cations, so they compare only between sites with like neighbours, and to about 0.03 electron. In our tests an imbalance of under 0.2 electron followed the gradient poorly.", "The gradient at Ni is less sure than the known error says. In our repeats of gradients over 0.3 × 10²¹ V/m² that passed our other checks, our DFT code's and VASP's sizes differed by over a quarter at 17 of 48 sites of Ni, against 4% of the sites of most other elements.", "At Y1, Y2 and Ni, a coarser mesh of k-points may change the gradient by up to a quarter, or by 0.04 × 10²¹ V/m² where it is small.", "The remaining notes are on the crystal's structure and ground state.", "The magnetic order is undecided, since the lowest states are too close to rank with confidence. DFT often gives a metal weak moments that the real one lacks, so this one's may not be real."]}, "run_times": {"this_property": ["Our DFT code, r²SCAN single point with electric field gradients (16 atoms, 600 k-points, spin-polarised): 3.5 min on 16 vCPUs (Intel Xeon).", "Our DFT code, r²SCAN single point with electric field gradients on a coarser k-mesh as a check (16 atoms, 245 k-points, spin-polarised): 2.4 min on 4 vCPUs (Intel Xeon).", "Our DFT code, r²SCAN single point, 2 runs (16 atoms, 245 k-points, spin-polarised): 58 to 66 s each on 16 vCPUs (AMD EPYC).", "Together these used 98 vCPU-minutes."]}}